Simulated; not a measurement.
{"step": "Ru(tmm)(CO)3* → Ru(CH2C(CH)CH2)(CO)3* + H*", "abbreviations": {"tmm": "trimethylenemethane, C4H6"}, "face": "RuAl(100)", "about": "Part of a network of reactions for the thermal atomic layer deposition of RuAl on itself. The slab was cut from the crystal at rev-vdW-DF2's lattice (a = 2.993 Å), and is 8.8 Å thick, with its lowest 57% of atoms held and Al outermost. In rev-vdW-DF2 it had the lowest surface energy of 8 endings of 5 low-index faces that aren't polar, each in its smallest cell, at chemical potentials midway between those of the film's equilibria with its two neighbouring solids. In rev-vdW-DF2's tests of this slab with Cl, CO and an adatom, a finer k-mesh than the energies' moved an energy of adsorption by up to 0.02 eV (0.9%), a wider cell (where the site was the same) by 0.02 eV (0.9%), and more held layers by 0.02 eV (1.2%), where the percentages are of those energies' mean size.", "method": "Plane-wave PAW DFT in our DFT code. rev-vdW-DF2 made the structures and vibrations, from starts that learned potentials proposed, and r²SCAN+rVV10, optB88-vdW and RPBE are single points on those structures. optB88-vdW is close kin to rev-vdW-DF2, so their agreement shows little, and RPBE has no dispersion, so it binds large fragments too weakly. A star marks what is adsorbed. Each fragment is alone in its cell on a clean face, where a film that grows is crowded and rough. Energies are electronic, with no zero-point energy unless they say so. The slab is Al72Ru54, with its lowest 72 atoms held, in a cell of 1.61 nm² by 27.5 Å, with a dipole correction. Its k-mesh is 2×2 shifted for structures and 3×3 for energies, which are extrapolated from a Gaussian smearing of 0.2 eV. Each energy had a search for lower electronic states. rev-vdW-DF2's also tested for a magnet, and the other methods have spin only where it found one. Wavenumbers are with the slab held still, so by the reduced mass the stretch of a bond to one of its atoms is too low, by up to about half where that atom is much the lighter. Reactants and products are each at their lowest found, and apart, from runs that aren't among those timed here. For a metal complex that any cycle doses, a whole silane, H2, O2, O3 and N2O, that is only among the forms in which it lands from the gas. Free molecules and solids were relaxed in rev-vdW-DF2 too, in cells and meshes of their own, and each method has one cutoff for them and the slab. Atoms count as bonded within 1.22 times the sum of their covalent radii plus 0.1 Å, and hollows of different stacking aren't told apart.", "search": "The learned potential PET-MAD began 18 scans and 40 guesses with the bonds half made, and refined the lowest, which it also tried at 24 other places. Another learned potential climbed from 32 copies of the lowest tops. DFT tried 3 of the lowest paths, and a lower one may exist. Moves between sites and conformers are taken to be faster than the step. One calculator jumped between all these structures, which is the likely cause of any warning on its trajectory's energy.", "known_errors": ["Against 15 barriers of small molecules on Ru, Rh, Ir and NiAl, derived from measurements (three are those of functionals that match molecular beams, one of them RPBE), the mean absolute error was 0.41 eV (46% of the mean size) in rev-vdW-DF2, 0.50 (55%) in r²SCAN+rVV10, 0.35 (39%) in optB88-vdW and 0.16 (18%) in RPBE. On average rev-vdW-DF2 put the 7 from the gas 0.56 eV (77%) too low, the 5 splittings on the surface 0.29 eV (31%) too low and the 3 recombinations 0.28 eV (22%) too high. In rev-vdW-DF2, 29 differences between them of over 0.2 eV (0.87 on average) were 58% off, and 86% had the right sign. So rev-vdW-DF2 missed our pass mark (0.2 eV and 25%, with differences under 50% off and 85% right in sign). RPBE met it. Trends between faces are barely tested. No measured case had a halogen, a precursor or a large ligand, or was on Mo or a silicide.", "In all 26 whole reactions that were checked against tabulated enthalpies (of metal halides, carbonyls and RuO₄), all four methods put the way from the gaseous precursor to the film too far uphill, by a mean 1.6 to 1.9 eV a molecule (47% to 57% of the mean size). Their spread doesn't show this error, and how it's shared among the steps is unknown.", "A random 162 steps were searched again on PET-MAD alone, about three times as hard and from another seed. In rev-vdW-DF2 its top was over 0.1 eV lower (about 14% of a typical barrier) in 24, and that much higher in 11. Only 10 of the lower ones were converged saddles that lead to the products, and those were at most 0.5 eV lower.", "As a test of the program alone, VASP made r²SCAN+rVV10 single points on the same structures for 1099 steps of smaller fragments without spin. Its barriers differed from our DFT code's by a mean 0.004 eV (0.6% of their mean size), and by at most 0.03."], "outcome": "The top is a saddle that was converged on DFT's forces, with a negative curvature along its mode. DFT relaxations from its two sides gave the structures before and after it. Those could stop at 0.05 eV/Å, so either may be a shelf and no true minimum.", "top_above_the_reactants_eV": {"rev-vdW-DF2": 1.29, "r²SCAN+rVV10": 1.33, "optB88-vdW": 1.34, "RPBE": 1.46, "range": "0.17 eV, 13% of their mean size (0.05 eV without RPBE)"}, "top_above_the_free_molecule_eV": {"rev-vdW-DF2": -0.24, "r²SCAN+rVV10": -0.2, "optB88-vdW": -0.37, "RPBE": 1.2, "range": "1.57 eV, 312% of their mean size (0.17 eV without RPBE)", "signs": "differ, but only by RPBE's"}, "reaction_energy_eV": {"rev-vdW-DF2": -1.3, "r²SCAN+rVV10": -1.12, "optB88-vdW": -1.3, "RPBE": -1.16, "range": "0.18 eV, 15% of their mean size (0.18 eV without RPBE)", "signs": "agree"}, "rates": {"about": "By transition-state theory, at kT/h over the highest in free energy of the top and the two sides, with no tunnelling, diffusion or count of equivalent paths. Where two fragments meet, a constant is per site, and is to be multiplied by both coverages. The adsorbate's atoms vibrate harmonically on a rigid slab, with imaginary modes and those under 50 cm⁻¹ raised to that, which understates the entropy of what is loosely bound.", "°C": [200, 300, 400], "forward": {"rev-vdW-DF2_zero_point_change_to_the_top_eV": -0.2, "rev-vdW-DF2_prefactor_over_the_top_at_300_°C_per_s": "4.0e+12", "log10_rate_constant_per_s": {"rev-vdW-DF2": [0.9, 3.0, 4.5], "r²SCAN+rVV10": [0.5, 2.6, 4.2], "optB88-vdW": [0.4, 2.6, 4.1], "RPBE": [-0.9, 1.5, 3.2], "range": [1.8, 1.5, 1.3], "range_without_RPBE": [0.5, 0.4, 0.4]}}, "backward": {"rev-vdW-DF2_zero_point_change_to_the_top_eV": -0.07, "rev-vdW-DF2_prefactor_over_the_top_at_300_°C_per_s": "7.1e+12", "log10_rate_constant_per_s": {"rev-vdW-DF2": [-14.1, -9.4, -6.1], "r²SCAN+rVV10": [-12.6, -8.1, -5.0], "optB88-vdW": [-14.6, -9.8, -6.4], "RPBE": [-14.3, -9.6, -6.2], "range": [2.0, 1.7, 1.4], "range_without_RPBE": [2.0, 1.7, 1.4]}}, "from_the_gas": {"about": "Of an ideal gas that is trapped at every collision, and then either leaves or takes this step, on 15 sites a nm².", "collisions_per_site_and_s_at_10_Pa": [5200.0, 4700.0, 4400.0], "log10_chance_per_collision": {"rev-vdW-DF2": [-1.0, -1.6, -2.1], "r²SCAN+rVV10": [-1.4, -2.0, -2.4], "optB88-vdW": [-0.1, -0.6, -1.1], "RPBE": [-16.3, -14.3, -12.9], "range": [16.2, 13.7, 11.8], "range_without_RPBE": [1.3, 1.4, 1.3]}}}, "in_rev-vdW-DF2": {"apart": {"Ru(tmm)(CO)3*": "Ru to 1 Al; C to 1 Al; O to 1 Al (×2)", "Ru(CH2C(CH)CH2)(CO)3*": "Ru to 4 Al; C to 1 Al (×4)", "H*": "H to 1 Al"}, "along_the_path": {"before": {"eV_against_the_top_on_the_structures_mesh": -1.28, "parting_C9–H11_Å": 1.09, "bonded": "Ru to 1 Al; C to 1 Al; O to 1 Al (×2)"}, "top": {"eV_against_the_top_on_the_structures_mesh": 0.0, "parting_C9–H11_Å": 1.41, "bonded": "C to 1 Al (×2); H to 1 Al; O to 1 Al (×2)"}, "after": {"eV_against_the_top_on_the_structures_mesh": -0.63, "parting_C9–H11_Å": 2.37, "bonded": "C to 1 Al (×2); H to 1 Ru; O to 1 Al (×2)"}}, "at_the_top": {"bonds_to_the_slab_Å": {"C6–Al(s)": [2.05], "C9–Al(s)": [2.09], "H11–Al(s)": [1.86], "O15–Al(s)": [2.01], "O17–Al(s)": [2.01]}, "own_bonds_Å": {"Ru1–C2": 2.39, "Ru1–C5": 2.3, "C2–C5": 1.4, "C5–C6": 1.52, "Ru1–C9": 2.27, "C5–C9": 1.45, "Ru1–C12": 1.92, "C12–O13": 1.15, "Ru1–C14": 1.83, "C14–O15": 1.21, "Ru1–C16": 1.84, "C16–O17": 1.22}, "bader_charge_e": -2.36, "bader_charges_e": {"Ru1": 0.74, "C2": -0.15, "C5": -0.04, "C6": -0.6, "C9": -0.69, "C12": 0.92, "O13": -1.11, "C14": 0.67, "O15": -1.34, "C16": 0.65, "O17": -1.33}, "work_function_eV": {"clean": 3.39, "with_it": 4.01}, "largest_move_of_a_slab_atom_Å": 0.31, "wavenumbers_cm-1": "1092i 42 44 60 73 81 102 114 127 176 209 223 233 249 282 318 358 402 418 442 448 462 524 536 558 562 574 603 639 712 805 816 851 961 1014 1044 1082 1128 1196 1257 1335 1379 1466 1608 1656 2000 2878 2909 2948 3031 3121", "structure_Å": "Ru1 0.00 0.00 3.49; C2 -0.14 -2.27 4.24; H3 -0.88 -2.58 4.99; H4 0.91 -2.35 4.52; C5 -0.52 -2.16 2.89; C6 -1.87 -2.58 2.34; H7 -2.65 -1.86 2.65; H8 -2.15 -3.53 2.83; C9 0.47 -1.62 1.97; H10 1.53 -1.81 2.24; H11 0.29 -2.37 0.79; C12 -0.10 0.82 5.22; O13 -0.15 1.35 6.25; C14 -1.47 0.79 2.74; O15 -2.18 1.53 2.09; C16 1.55 0.80 2.90; O17 2.35 1.33 2.16; Al(s) -1.97 -2.74 0.30; Al(s) 0.19 -0.62 0.16; Al(s) -1.95 1.46 0.09; Al(s) 2.30 1.45 0.15"}}, "notes": ["Ru(tmm)(CO)3* is taken as it lands from the gas, with no full bond from its Ru to the slab. A form with one may be much lower, and may be the one in which it lands on another face.", "Whatever has over nine atoms other than H is in a wider cell than the rest. Each energy is taken against its own cell's clean slab."], "run_times": ["a search for a fragment's poses with the learned potential PET-MAD (143 atoms): 1,227 s on 16 vCPUs (AMD EPYC).", "a search for a step's saddles with the learned potential PET-MAD (143 atoms): 2,115 s on 16 vCPUs (AMD EPYC).", "rev-vdW-DF2 search for a saddle and its ends in our DFT code, with the learned potential PET-MAD choosing the steps, 2 runs (143 atoms): 2,281 to 2,751 s each on 16 vCPUs (AMD EPYC).", "rev-vdW-DF2 relaxation of a slab in our DFT code (126 atoms): 84 s on 16 vCPUs (AMD EPYC).", "rev-vdW-DF2 single point on a slab in our DFT code, with a search for lower electronic states, 3 runs (126 to 143 atoms): 52 to 442 s each on 16 vCPUs (AMD EPYC).", "r²SCAN+rVV10 single point on a slab in our DFT code, with a search for lower electronic states, 2 runs (126 to 143 atoms): 325 to 411 s each on 16 vCPUs (AMD EPYC).", "optB88-vdW single point on a slab in our DFT code, with a search for lower electronic states, 2 runs (126 to 143 atoms): 91 to 104 s each on 16 vCPUs (AMD EPYC).", "RPBE single point on a slab in our DFT code, with a search for lower electronic states, 2 runs (126 to 143 atoms): 63 to 92 s each on 16 vCPUs (AMD EPYC).", "searches for saddles and their ends with a learned potential, and not DFT (143 atoms): 21 s on one shared H100.", "rev-vdW-DF2 force constants of an adsorbate by finite differences in our DFT code, 3 runs (143 atoms): 857 to 1,455 s each on 16 vCPUs (AMD EPYC)."]}